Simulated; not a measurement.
{"formula": "CuScSe2", "space_group": "P3m1", "property": "refractive index and optical absorption", "method": {"name": "r²SCAN by independent particles, moved to HSE06's gap, without excitons, local fields, phonons or spin–orbit coupling", "program": "dft", "known_error": "In our tests on 54 crystals with direct gaps over 1.2 eV, it missed the refractive index measured below the gap by 3% on average, while Abbe numbers were about a quarter too high, and absorption near the edge was often only half the measured."}, "notes": ["The onsets share the error of HSE06's gap. In our tests on 80 compounds of Cu or Ag, HSE06 missed the measured gap by 0.35 eV on average, and was usually too narrow.", "The remaining notes are on the crystal's structure and ground state.", "r²SCAN puts Cu's and Ag's filled d levels too high, so such a compound's gap is typically 0.6 to 1.1 eV too narrow, and can close."], "caution": "Some of these results are doubtful; see the notes after them.", "structure": {"cell": {"a": 3.916, "c": 6.296}, "sites": [["Cu", "1a", 0, 0, 0], ["Sc", "1b", "1/3", "2/3", 0.3947], ["Se", "1a", 0, 0, 0.6207], ["Se", "1c", "2/3", "1/3", 0.1353]], "relaxed_in": "r²SCAN", "starting_structure": "a calculated one from the Materials Project"}, "values": {"refractive_index_at_long_wavelengths": 3.0, "electronic_permittivity": 9.02, "refractive_index_at_589_nm": 3.65, "refractive_index_at_589_nm_by_polarisation": {"across c": 3.66, "along c": 3.62}, "birefringence_at_long_wavelengths": 0.011, "birefringence_at_589_nm": 0.046, "abbe_number": null, "onset_of_direct_absorption_at_1_per_μm_eV": 2.25, "onset_above_band_gap_eV": 0.69, "onset_of_direct_absorption_at_10_per_μm_eV": 2.4, "direct_absorption_at_589_nm_per_μm": 0, "efficiency_of_an_ideal_solar_cell_0.5_μm_thick_by_direct_absorption_percent": 11.0}, "ground_state": {"method": "r²SCAN", "program": "dft", "energy_above_hull_meV_per_atom": 12, "magnetic_order": "none"}, "notes_on_the_results": {"notes": ["Every transition is moved up by 0.83 eV, which makes the least direct gap 2.25 eV, as in HSE06. The band gap in HSE06 is 1.56 eV, and without phonons nothing is absorbed between the two.", "The transition across r²SCAN's least direct gap, at Γ, is allowed: its Kane energy 2|p|²/m is 1.51 eV, as a mean over polarisations (2.3 across c and 0.02 along c). Several states lie at each end, and the Kane energy is summed over those at one end.", "The polarisations' onsets lie close together: their spread, from where one reaches 1 per μm to where all do, is 0.05 eV.", "Up to 9 eV, the mean ε₂, smoothed by 0.1 eV, has peaks of 13 at 2.8 eV, 13 at 4.1 eV, 7.0 at 6.4 eV and 6.6 at 7.8 eV.", "The mean index rises by 0.8896 from 656 to 486 nm, for an Abbe number of 3.0, which doesn't count, since the crystal absorbs at or near those wavelengths.", "Sunlight (AM1.5G) offers 26.8 mA/cm² above the band gap of 1.56 eV, of which a film 500 nm thick on a mirror, with no reflection at its front, absorbs 9.6 by direct transitions. With only the radiative loss of a perfect absorber with that gap, a film's efficiency would be 11.0%. With so indirect a gap a real film also absorbs with a phonon's help, as silicon does, and could be far more efficient.", "Spin–orbit coupling, which is left out, narrows the band gap by 0.06 eV, and may move the onsets by as much.", "The remaining notes are on the crystal's structure and ground state.", "The crystal lies 12 meV per atom above another structure of this formula, one from the Materials Project in space group C2/m."]}, "run_times": {"this_property": ["HSE06 single point with band energies (4 atoms, 240 k-points, bands at 3 k-points): 24 s on 16 vCPUs (AMD EPYC).", "r²SCAN single point with independent-particle optics (4 atoms, 450 k-points, 53 bands, k·p interpolation between the k-points): 28 s on 4 vCPUs (AMD EPYC).", "r²SCAN single point with independent-particle optics (4 atoms, 450 k-points, 1 k-point for the optics, 12 empty bands): 16 s on 4 vCPUs (AMD EPYC).", "Together these used 9.3 vCPU-minutes."]}}